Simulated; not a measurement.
{"formula": "Ba2AgSi3", "space_group": "Fddd", "property": "surface energy and work function", "of": {"face": "(0 0 1)", "termination": "half a plane of Ba, with AgSi3 at 2.49 Å beneath it as cut"}, "method": {"name": "r²SCAN on a slab", "program": "dft", "known_error": "In our r²SCAN tests, work functions were 0.2 eV too low on average and up to 0.7 (37 faces of 16 crystals), and five elements' mean surface energies within 21% of measurement; compounds' are untested."}, "notes": ["The surface stress is rough: in our test on one face of a metal, it went from 0.8 to 1.9 N/m with the mesh and the thickness.", "The cut leaves half of one plane on each side, and a face that ends in a whole plane can have very different values.", "The cut breaks 24.9 Ba–Si (3.51 to 3.61 Å), 12.4 Ba–Ag (3.51 to 3.52 Å) and 12.4 Ba–Ba (4.31 Å) bonds per nm², for the two new faces together.", "The slab is bare and stoichiometric. A learned potential (PET-OMat) chose its cut and starting positions, from which r²SCAN relaxed it. A reconstruction may have been missed, and no other thickness was tried.", "The remaining notes are on the crystal's structure and ground state.", "In an intermetallic compound, boride, carbide or silicide of a transition metal, the gap in r²SCAN can be too wide as well as too narrow."], "caution": "Some of these results are doubtful; see the notes after them.", "structure": {"origin_choice": 2, "cell": {"a": 8.615, "b": 14.934, "c": 19.893}, "sites": [["Ba", "16g", 0.125, 0.125, 0.0006], ["Ba", "16g", 0.125, 0.125, 0.5004], ["Ag", "16f", 0.125, 0.292, 0.125], ["Si", "16f", 0.125, 0.4653, 0.125], ["Si", "32h", 0.114, 0.2953, 0.878]], "relaxed_in": "r²SCAN", "starting_structure": "a measured one from the Crystallography Open Database", "slab": {"atoms": 48, "thickness_A": 19.9, "surface_cell": {"a": 8.61, "b": 8.62, "gamma": 60.0}}}, "values": {"surface_energy_J_per_m2": 0.89, "work_function_eV": 1.69, "tensile_surface_stress_averaged_over_directions_N_per_m": 0.4, "outer_atoms_move_out_from_slab_middle_A": {"Ba": {"least": -0.4, "greatest": -0.28}}}, "ground_state": {"method": "r²SCAN", "program": "dft", "energy_above_hull_meV_per_atom": 0, "magnetic_order": "none"}, "notes_on_the_results": {"notes": ["Those differ slightly, which adds to the error of any difference between the runs, and can by itself fail a check.", "The remaining notes are on the crystal's structure and ground state.", "Learned potentials relaxed some other structures of this formula and put them higher, and DFT didn't calculate them, so one may still be lower."]}, "run_times": {"this_property": ["The learned potential PET-OMat, first guess at the structure, which DFT may not use (24 atoms): 10 s on 4 vCPUs (AMD EPYC).", "The learned potential PET-OMat, screening and relaxations of candidate slabs, 4 runs: from 42 s (at most 128 atoms, 1 face) to 5.5 min (at most 128 atoms, 14 faces) on 16 vCPUs (AMD EPYC), summing to 11 min.", "r²SCAN relaxation in a fixed cell, 4 runs (48 atoms, cell with vacuum, 6 steps): from 69 s to 1.7 min (both of those: 25 k-points) on 16 vCPUs (AMD EPYC), summing to 5.4 min.", "r²SCAN single point, 7 runs: from 29 s (24 atoms, 7×7×7 k-mesh) to 1.8 min (48 atoms, 49 k-points, cell with vacuum) on 16 vCPUs (AMD EPYC), summing to 8.3 min.", "r²SCAN single point with band energies (48 atoms, 35 k-points, bands at 14 k-points, cell with vacuum): 84 s on 16 vCPUs (AMD EPYC).", "r²SCAN single point (48 atoms, 49 k-points, cell with vacuum): 3.1 min on 16 vCPUs (AMD EPYC).", "Together these used 7.7 vCPU-hours.", "These runs were for 4 cuts of its faces together."]}}